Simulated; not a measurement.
{"formula": "C16H19FO", "space_group": "P2_1", "property": "spin–orbit splittings at the band edges", "method": {"name": "r²SCAN with spin–orbit coupling", "program": "dft", "known_error": "In our tests on 11 semiconductors with no atom heavier than tellurium, r²SCAN's split-off energies were typically 5% under the measured ones (in Carrier and Wei, arXiv:cond-mat/0403409), while its gaps are usually too narrow, and its spin splittings have had only one test against measurement (Sakano et al., arXiv:1205.3005)."}, "notes": ["The bands, and so the gap, were made self-consistent with spin–orbit coupling, with no atom moved.", "Coordinates of k are in the reciprocal axes of the conventional cell.", "The remaining notes are on the crystal's structure and ground state.", "In a crystal of molecules, the gap in r²SCAN+rVV10 was typically 35 to 45% narrower than by G₀W₀ in our tests."], "values": {"r²SCAN_gap_without_the_coupling_eV": 3.78, "r²SCAN_gap_with_the_coupling_eV": 3.78, "valence_top_at": "zone-boundary point k = (0.5, 0, −0.5)", "conduction_bottom_at": "zone-boundary point k = (0, 0, 0.5)", "valence_spin_splitting_meV": 0, "valence_spin_splitting_coefficient_α_eV_Å": "under 0.05", "conduction_spin_splitting_meV": 0, "conduction_spin_splitting_coefficient_α_eV_Å": "under 0.05"}, "structure": {"cell": {"a": 8.705, "b": 7.649, "c": 9.803, "beta": 111.4}, "sites": [["C", "2a", 0.0248, 0, 0.1503], ["C", "2a", 0.0287, 0.6357, 0.7835], ["C", "2a", 0.0576, 0.3096, 0.2365], ["C", "2a", 0.0565, 0.3402, 0.8764], ["C", "2a", 0.1126, 0.7701, 0.5054], ["C", "2a", 0.166, 0.6096, 0.7418], ["C", "2a", 0.1917, 0.3146, 0.8366], ["C", "2a", 0.2213, 0.7573, 0.6683], ["C", "2a", 0.247, 0.4474, 0.7679], ["C", "2a", 0.3551, 0.7294, 0.12], ["C", "2a", 0.4018, 0.4106, 0.7343], ["C", "2a", 0.4056, 0.2334, 0.6591], ["C", "2a", 0.4033, 0.7386, 0.6897], ["C", "2a", 0.4125, 0.6758, 0.2804], ["C", "2a", 0.4357, 0.5591, 0.6444], ["C", "2a", 0.4483, 0.8942, 0.1187], ["H", "2a", -0.0175, 0.7826, 0.4891], ["H", "2a", 0.0249, 0.9116, 0.8292], ["H", "2a", 0.0153, 0.235, 0.9289], ["H", "2a", 0.101, 0.3546, 0.35], ["H", "2a", 0.1314, 0.0209, 0.12], ["H", "2a", 0.1235, 0.6535, 0.4452], ["H", "2a", 0.1637, 0.3015, 0.2029], ["H", "2a", 0.1467, 0.8834, 0.4545], ["H", "2a", 0.2081, 0.8795, 0.7212], ["H", "2a", 0.223, 0.7463, 0.0625], ["H", "2a", 0.2559, 0.1906, 0.8614], ["H", "2a", 0.3316, 0.1369, 0.6899], ["H", "2a", 0.3418, 0.7457, 0.3351], ["H", "2a", 0.3551, 0.2441, 0.5398], ["H", "2a", 0.3631, 0.5357, 0.5286], ["H", "2a", 0.3966, 0.6339, 0.057], ["H", "2a", 0.3982, 0.5361, 0.2938], ["H", "2a", 0.4352, 0.8342, 0.6213], ["H", "2a", 0.4817, 0.7612, 0.8043], ["O", "2a", 0.4153, 0.998, 0.0188], ["F", "2a", 0.3975, 0.0503, 0.3446]], "relaxed_in": "r²SCAN+rVV10", "starting_structure": "a measured one from the Crystallography Open Database"}, "ground_state": {"method": "r²SCAN+rVV10", "program": "dft", "energy_above_hull_meV_per_atom": 132, "magnetic_order": "none"}, "notes_on_the_results": {"notes": ["Without the coupling, neither edge is a threefold level that lies clear of the other bands, so no split-off energy is given.", "Spins at the valence edge: the band's two branches lie within 1 meV of each other. Near the zone-boundary point k = (0.5, 0, −0.5) they have no splitting that is linear in k, or one with a coefficient under 0.05 eV Å.", "Spins at the conduction edge: the band's two branches lie within 1 meV of each other. Near the zone-boundary point k = (0, 0, 0.5) they have no splitting that is linear in k, or one with a coefficient under 0.05 eV Å.", "The remaining notes are on the crystal's structure and ground state.", "Its volume ends 6% smaller than in the measured structure from which it began. The calculation leaves out thermal and zero-point expansion."]}, "run_times": {"this_property": ["r²SCAN single point, 2 runs (74 atoms): 11 s (3×3×3 k-mesh) and 21 s (72 k-points) on 16 vCPUs.", "r²SCAN single point with band energies, 2 runs (74 atoms, 3×3×3 k-mesh): 21 s (bands at 37 k-points) and 50 s (bands at 57 k-points) on 16 vCPUs.", "r²SCAN+SOC single point with band energies (74 atoms, 3×3×3 k-mesh, with a search for the band edges over many further k-points): 2.3 min on 16 vCPUs (Intel Xeon).", "Together these used 64 vCPU-minutes."]}}